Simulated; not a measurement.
{"formula": "RhPt3Al", "space_group": "Cmcm", "property": "Bader charges", "method": {"name": "r²SCAN, with Bader's analysis of the density", "program": "our DFT code", "known_error": "In our tests on over 100 crystals, our DFT code's and VASP's mean charges of an element differed by 0.01 e in the median, and by about 0.3 e at most, in perchlorates, where our DFT code's match a calculation with all the electrons."}, "notes": ["Sites are numbered by element in the order of the structure's list, and are given only where an element's atoms differ by 0.05 e or more.", "A Bader charge is not an oxidation state: in a salt it's usually smaller, and in an alloy it also counts how the atoms share the space.", "Our own script averages the atoms' charges, and gives any maximum of the density on a bond between two like atoms of a non-metal or metalloid to those atoms.", "Electrons between the atoms, as in an electride, count as an atom's unless the density has a maximum there.", "The values leave out spin–orbit coupling."], "structure": {"cell": {"a": 3.916, "b": 19.368, "c": 3.847}, "sites": [["Rh", "4c", 0, 0.1519, 0.25], ["Pt", "4c", 0, 0.5562, 0.25], ["Pt", "4c", 0, 0.7472, 0.25], ["Pt", "4c", 0, 0.9482, 0.25], ["Al", "4c", 0, 0.3523, 0.25]], "relaxed_in": "r²SCAN", "starting_structure": "a calculated one from the Alexandria database"}, "values": {"mean_charges_e": {"Rh": -0.27, "Pt": -0.63, "Al": 2.17}, "charges_of_unlike_sites_e": {"Pt1": -0.59, "Pt2": -0.84, "Pt3": -0.47}, "mean_basin_volumes_Å3": {"Rh": 15.3, "Pt": 17.5, "Al": 5.0}}, "ground_state": {"method": "r²SCAN", "program": "our DFT code", "energy_above_hull_meV_per_atom": 61, "magnetic_order": "none"}, "run_times": {"this_property": ["Our DFT code, r²SCAN single point with Bader charges (10 atoms, 640 k-points): 52 s on 4 vCPUs (Intel Xeon)."]}}